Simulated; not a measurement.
{"material": "amorphous As₃₁Ge₁₆Se₅₃", "nominal_atomic_percent": {"As": 31.0, "Ge": 16.0, "Se": 53.0}, "how_its_cells_were_made": "A learned potential (a NEP) cooled 6 melts of about 100 atoms (starting temperature 1200 K) at 0.7 K/ps, under 0.3 GPa, and another, PET-MAD, annealed them. VASP, in r²SCAN+rVV10 without spin, then relaxed each glass's atoms and volume at 0 K. The melts were cooled under a load, which was chosen to bring six trial glasses near their measured densities. So fast a quench leaves more disorder than a real glass has, and the composition may really crystallise or unmix.", "cell": "Number 6 of 6. One cell's values scatter about the glass's.", "atoms_in_the_cell": {"As": 32, "Ge": 16, "Se": 54}, "structure": {"method": "A learned potential's quench, last relaxed in r²SCAN+rVV10 by our DFT code.", "cubic_cell_side_angstrom": 14.367, "positions_angstrom": {"As": [[3.84, 0.88, 9.84], [2.02, 13.84, 2.56], [1.69, 3.48, 11.85], [9.41, 3.97, 4.76], [1.57, 14.01, 4.99], [0.44, 1.24, 1.81], [11.3, 1.69, 6.58], [11.17, 12.99, 9.89], [1.69, 4.24, 1.57], [6.32, 0.71, 9.68], [9.08, 5.54, 1.77], [1.6, 3.74, 7.35], [3.9, 10.93, 3.66], [10.65, 8.09, 3.97], [4.99, 5.79, 3.08], [4.52, 8.65, 0.94], [12.97, 3.0, 10.02], [11.9, 11.17, 11.45], [4.77, 3.29, 2.72], [3.26, 13.03, 11.04], [9.9, 3.17, 12.76], [8.07, 6.23, 8.34], [8.39, 7.53, 3.15], [1.2, 5.94, 4.88], [10.35, 6.92, 0.14], [0.47, 11.92, 2.57], [9.74, 10.26, 4.78], [0.3, 9.0, 0.16], [12.61, 9.83, 9.45], [4.0, 8.82, 5.04], [1.48, 8.51, 5.02], [9.92, 0.57, 0.62]], "Ge": [[11.19, 11.82, 2.49], [7.15, 1.17, 3.47], [11.91, 14.01, 1.73], [14.31, 6.78, 12.17], [11.1, 5.3, 12.69], [0.38, 10.92, 9.99], [5.4, 11.48, 12.83], [5.35, 4.22, 10.66], [2.51, 10.02, 8.2], [8.15, 0.2, 6.08], [1.91, 4.77, 9.69], [8.44, 6.22, 5.24], [11.66, 8.42, 1.76], [8.17, 6.76, 11.58], [5.22, 12.74, 4.8], [8.41, 13.27, 12.1]], "Se": [[10.67, 4.01, 6.78], [5.78, 10.25, 2.22], [14.06, 12.22, 11.82], [3.96, 6.01, 10.07], [1.54, 12.21, 8.28], [1.97, 10.27, 1.53], [10.98, 4.83, 3.08], [13.63, 13.67, 0.22], [3.93, 2.39, 11.74], [11.91, 10.46, 0.65], [9.69, 7.37, 6.94], [3.72, 14.14, 6.02], [11.25, 2.52, 0.23], [11.84, 11.68, 8.02], [11.95, 11.29, 4.66], [4.61, 9.61, 7.21], [12.68, 8.39, 12.38], [13.78, 7.42, 1.83], [8.82, 12.22, 10.03], [3.81, 13.12, 13.44], [12.92, 1.07, 3.33], [10.55, 13.61, 13.08], [7.06, 12.48, 6.36], [7.13, 0.93, 11.93], [0.98, 8.46, 7.32], [1.82, 7.34, 13.53], [14.09, 5.06, 6.81], [1.54, 2.91, 3.53], [5.32, 11.86, 10.46], [0.36, 1.63, 11.12], [13.37, 4.73, 13.05], [6.57, 1.95, 5.64], [5.84, 6.56, 0.95], [2.28, 9.53, 10.51], [8.61, 8.17, 13.48], [5.07, 9.12, 12.99], [10.88, 2.12, 10.8], [6.45, 6.06, 6.56], [7.01, 2.9, 1.86], [8.9, 11.23, 2.72], [13.1, 1.45, 8.14], [1.06, 11.65, 4.98], [5.79, 13.8, 2.71], [9.58, 0.58, 7.91], [10.31, 6.22, 10.66], [6.42, 3.02, 8.92], [3.12, 5.21, 6.12], [7.14, 7.95, 9.83], [7.52, 11.87, 13.78], [6.84, 4.91, 12.4], [3.68, 3.34, 0.61], [9.35, 0.42, 4.02], [2.71, 6.3, 2.6], [0.17, 6.39, 9.85]]}}, "density": {"method": "The volume that VASP's r²SCAN+rVV10 gave after the learned potential's quench.", "known_error": "It was about 4% under the measured density in 32 chalcogenide glasses and films.", "g_per_cm3": 4.38}, "thermal_conductivity": {"method": "Calculated by the harmonic theory of Allen and Feldman, in r²SCAN+rVV10 without spin, by our plane-wave PAW DFT code. That relaxed the cell's atoms again at its volume, to 0.003 eV/Å, and found its force constants by perturbation theory, at 300 eV and Γ. They were interpolated to 4×4×4 wavevectors, with the long-ranged forces of the Born charges. A mode's diffusivity sums its couplings to the others by the heat flux, and we gave that sum's delta function a Gaussian's standard deviation of 0.41 meV, which is four spacings of the lower half of the modes. The modes have Bose–Einstein statistics, and the structure is frozen at every temperature. Anharmonicity, the long free paths of sound waves, any electrons' heat and a film's interfaces are left out.", "known_error": "It usually reads low, and it failed its check on changes. For about 35 chalcogenide glasses and films at room temperature, it gave a median of about 0.75 of the measured value, and 0.6 to 1.15 for eight in ten. Most bulk selenides read about 0.7, as did Ge₂Sb₂Te₅, the best-measured film, while one laboratory's films and two Te-rich glasses mostly read high. It followed the changes among bulk Ge–Ga–Se glasses, but among like tellurides it did worse than assuming none. Other temperatures are unchecked, and many such glasses soften or crystallise below 600 K.", "at_300_k_w_per_m_k": 0.152, "along_x_y_and_z_at_300_k_w_per_m_k": [0.149, 0.161, 0.146], "by_temperature_w_per_m_k": {"100 K": 0.136, "150 K": 0.145, "200 K": 0.149, "250 K": 0.151, "300 K": 0.152, "400 K": 0.153, "500 K": 0.154, "600 K": 0.154}}, "dielectric_response": {"method": "Perturbation theory in r²SCAN+rVV10 by our DFT code, on one shifted k-point, with the ions' part from the harmonic modes at Γ. One soft mode can dominate that part in a cell.", "known_error": "These weren't checked against measurements, and defect levels in a quenched cell's gap can inflate them. In 99 chalcogenide cells the electronic constant was a median 6% above that of a method in VASP, and the static one 9%.", "electronic_dielectric_constant": 8.37, "static_dielectric_constant": 13.0, "mean_born_charges_e": {"As": 1.1, "Ge": 2.32, "Se": -1.34}}, "run_times": ["r²SCAN+rVV10 relaxation, perturbation theory with a field and Allen–Feldman sums in our DFT code (102 atoms): 1,131 s on 16 vCPUs (AMD EPYC)."]}